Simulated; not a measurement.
{"material": "amorphous Sc₀.₇Mg₀.₃O₁.₃₅ on monolayer WS₂", "family": "amorphous insulators on monolayer channels", "design": {"channel": "WS2", "host": "Sc", "guest": "Mg", "share": 0.3, "nitrogen": 0}, "what": "one periodic stack of amorphous Sc₀.₇Mg₀.₃O₁.₃₅ and monolayer WS₂, with two interfaces", "formula": "Mg16Sc38W12H8O77S24", "method": "A stack is periodic, with one perfect trigonal prismatic sheet of 12 formula units between the two faces of a film of the insulator. The film was melted and quenched alone by the learned potential PET-MAD, with every mass set to 25 u, and four hydrogens on each face, which extra anions balance (two H₂O in an oxide). Restraints kept it within 21 Å, the anions apart, and each hydrogen on an anion near its face. That potential, with D3's dispersion, laid the sheet on the film and set the stack's height. Then r²SCAN+rVV10 relaxed its atoms for up to about eight steps at Γ, and r²SCAN at one other k-point lined up the sheet and the film's middle by the potentials at their atoms. The insulator's edges are medians over 6 cells of the glass alone, which PET-MAD quenched and r²SCAN relaxed. They are from PBE0 with 1/ε∞ of exact exchange, in one snapshot of PET-MAD's zero-point and 300 K vibrations. The sheet is cut from the 2H crystal, as r²SCAN+rVV10 relaxes that. Its edges are the free sheet's in HSE06, each moved as spin–orbit coupling moves r²SCAN's. The code is our DFT code, but for the crystal, the spin–orbit shifts and the glass's ε∞, which are VASP's.", "check_against_measurements": {"summary": "This method failed its check, against 20 barriers for holes by photoemission on MoS₂ and WS₂ of one or more layers. A change of insulator was 1.31 eV off (root mean square), where 0.5 was allowed and predicting no change gives 1.28. The values were 1.0 eV off, and the worst, one each of TiO₂ and ZnO, 2.5 eV. Three changes of channel on silica were 0.95 eV off, against 0.57. Six conduction edges by internal photoemission were from 0.4 eV too low to 1.4 eV too high. These figures are from before hydrogen was tethered to the anions in the melt. The channel's gap, which the barrier for electrons subtracts, is unchecked, as are the density, the permittivity and the bonds.", "properties": {}}, "caveats": ["The barriers rest on the dipoles of the film's faces, which the potential and the assumed amount of hydrogen set, and the standard errors leave that out. The potential feels no long-range field, and nothing keeps a film unpolarised. So a stack's barriers are for the film's middle, between faces whose own can differ by 2 eV. An insulator that is grown on a sheet may meet it quite differently, and its screening of the sheet's gap isn't included.", "A stack has a gap if r²SCAN gives it over 0.3 eV at its one k-point. The others are averaged in, and the mean is unsound if they are the majority.", "By our own rule, a cell is partly crystallised if its cations' strongest Bragg peak is over half a perfect crystal's. Glassy ones have 0.15 to 0.4 of it, and some lie between.", "The hybrid's gaps of these glasses can miss those of real films by about 2 eV either way. Silica's is 9.9 eV against a measured 8.9 (Afanas'ev and Stesmans, 2000).", "The quick quench leaves defects in some films, such as molecules of water, or silicon with under four anions."], "this_stack": {"electron_barrier_ev": 3.121, "hole_barrier_ev": 0.634, "r2scan_gap_at_one_k_point_ev": 1.589}, "mean_of_all_stacks": {"electron_barrier_ev": 2.591, "hole_barrier_ev": 1.164, "percent_with_a_gap": 100.0}, "partly_crystallised": false, "strongest_bragg_peak_of_the_cations": 0.322, "closest_pair_across_without_hydrogen": {"atoms": "S–Mg", "angstrom": 2.7}, "hydrogens_on_no_anion": 0, "oxygens_with_two_or_more_hydrogens": 0, "quench_ps": 14.7, "structure_from_learned_potential": {"lattice_angstrom": [[10.97, 0.0, 0.0], [-5.485, 9.5, 0.0], [0.0, 0.0, 23.509]], "sites_fractional": [["W", 0.1604, 0.6251, 0.0667], ["S", 0.8269, 0.2916, 0.9997], ["S", 0.8268, 0.2919, 0.1332], ["W", 0.3289, 0.9599, 0.0682], ["S", 0.9938, 0.6258, 0.0005], ["S", 0.9916, 0.6229, 0.1321], ["W", 0.1586, 0.1242, 0.0691], ["S", 0.8282, 0.7927, 0.9999], ["S", 0.8256, 0.7919, 0.1335], ["W", 0.3262, 0.4589, 0.067], ["S", 0.9958, 0.125, 0.0008], ["S", 0.9918, 0.1253, 0.1343], ["W", 0.4949, 0.7935, 0.0658], ["S", 0.1604, 0.4585, 0.0002], ["S", 0.1582, 0.4572, 0.1323], ["W", 0.4951, 0.2918, 0.0683], ["S", 0.1608, 0.9582, 0.0036], ["S", 0.1597, 0.9568, 0.1347], ["W", 0.6613, 0.6258, 0.0661], ["S", 0.3266, 0.2893, 0.003], ["S", 0.3269, 0.2929, 0.134], ["W", 0.8274, 0.959, 0.0667], ["S", 0.4927, 0.6239, 0.9996], ["S", 0.4947, 0.6276, 0.1313], ["W", 0.6604, 0.1255, 0.0667], ["S", 0.3266, 0.7932, 0.0004], ["S", 0.329, 0.7921, 0.1328], ["W", 0.826, 0.4573, 0.0665], ["S", 0.493, 0.126, 0.0011], ["S", 0.4957, 0.1263, 0.1345], ["W", 0.9921, 0.791, 0.0676], ["S", 0.659, 0.4574, 0.0004], ["S", 0.6617, 0.4606, 0.1336], ["W", 0.9926, 0.2907, 0.0666], ["S", 0.6616, 0.9599, 0.9995], ["S", 0.6606, 0.9592, 0.133], ["O", 0.2561, 0.6281, 0.806], ["O", 0.9009, 0.0421, 0.7522], ["Sc", 0.5581, 0.1051, 0.7514], ["O", 0.6876, 0.6004, 0.4564], ["Mg", 0.7564, 0.6218, 0.6445], ["O", 0.9451, 0.8783, 0.4304], ["O", 0.3625, 0.6134, 0.3831], ["O", 0.2375, 0.1284, 0.7769], ["O", 0.6887, 0.7574, 0.6487], ["Sc", 0.7236, 0.4256, 0.4291], ["O", 0.4044, 0.5492, 0.6446], ["O", 0.813, 0.3018, 0.4101], ["O", 0.8906, 0.9149, 0.5417], ["Sc", 0.9007, 0.3003, 0.6383], ["Sc", 0.1445, 0.9234, 0.4255], ["Sc", 0.3636, 0.5494, 0.8437], ["O", 0.2817, 0.121, 0.457], ["Sc", 0.5429, 0.6292, 0.7161], ["O", 0.2965, 0.2243, 0.6798], ["O", 0.5178, 0.2407, 0.6011], ["O", 0.1388, 0.7329, 0.2465], ["O", 0.7788, 0.0843, 0.4828], ["Sc", 0.3962, 0.1483, 0.5309], ["O", 0.7231, 0.7797, 0.753], ["O", 0.0653, 0.2027, 0.4174], ["O", 0.9053, 0.1175, 0.8589], ["O", 0.9678, 0.7951, 0.3019], ["O", 0.3581, 0.9486, 0.2861], ["Sc", 0.1686, 0.9394, 0.2784], ["O", 0.489, 0.2558, 0.2627], ["Mg", 0.3278, 0.2832, 0.2504], ["Sc", 0.2076, 0.458, 0.5994], ["O", 0.7627, 0.2236, 0.5714], ["Sc", 0.863, 0.3163, 0.3276], ["Sc", 0.4446, 0.3723, 0.6316], ["O", 0.9101, 0.6975, 0.5869], ["O", 0.1498, 0.1, 0.2499], ["Sc", 0.9121, 0.3119, 0.4917], ["O", 0.2593, 0.3527, 0.8792], ["Mg", 0.3454, 0.7851, 0.2455], ["O", 0.899, 0.8343, 0.835], ["O", 0.6532, 0.8661, 0.4145], ["Sc", 0.0054, 0.6286, 0.3201], ["O", 0.0247, 0.2428, 0.5432], ["O", 0.0459, 0.9596, 0.6768], ["O", 0.8565, 0.4682, 0.4976], ["Sc", 0.8364, 0.7633, 0.3623], ["Sc", 0.0664, 0.1303, 0.3219], ["Mg", 0.3158, 0.6191, 0.4885], ["Sc", 0.5549, 0.6601, 0.4179], ["O", 0.1651, 0.7746, 0.3766], ["O", 0.8105, 0.4373, 0.6427], ["Mg", 0.2668, 0.8221, 0.536], ["Mg", 0.4116, 0.3123, 0.7543], ["O", 0.4825, 0.7879, 0.7141], ["Sc", 0.6671, 0.9589, 0.3341], ["O", 0.5653, 0.3205, 0.4919], ["Sc", 0.3574, 0.8013, 0.3727], ["O", 0.0367, 0.4795, 0.5906], ["O", 0.0952, 0.7858, 0.4926], ["O", 0.6259, 0.6216, 0.3408], ["Sc", 0.0161, 0.6257, 0.6347], ["O", 0.62, 0.5185, 0.5793], ["Mg", 0.2018, 0.4792, 0.7362], ["Mg", 0.0719, 0.641, 0.764], ["O", 0.9254, 0.4323, 0.7756], ["Sc", 0.8879, 0.2248, 0.7819], ["Mg", 0.2381, 0.9821, 0.8252], ["Mg", 0.9357, 0.8203, 0.7497], ["O", 0.2948, 0.5879, 0.2485], ["Sc", 0.1785, 0.4184, 0.3903], ["Sc", 0.5138, 0.1277, 0.3155], ["O", 0.1911, 0.8343, 0.6172], ["O", 0.2072, 0.057, 0.3527], ["O", 0.9001, 0.6402, 0.7114], ["Sc", 0.8261, 0.0452, 0.5642], ["O", 0.8897, 0.0985, 0.6456], ["O", 0.5381, 0.7451, 0.8473], ["Sc", 0.4442, 0.8239, 0.7966], ["O", 0.3241, 0.6875, 0.5756], ["O", 0.507, 0.6609, 0.5053], ["Mg", 0.876, 0.015, 0.4309], ["Sc", 0.7141, 0.3886, 0.565], ["O", 0.1716, 0.6298, 0.6935], ["O", 0.5559, 0.3198, 0.3681], ["Sc", 0.7545, 0.8963, 0.8223], ["Sc", 0.0743, 0.1613, 0.7009], ["O", 0.2705, 0.3345, 0.328], ["Sc", 0.7294, 0.9379, 0.6958], ["O", 0.4955, 0.8036, 0.3013], ["O", 0.4091, 0.9798, 0.8095], ["Mg", 0.0379, 0.6104, 0.4458], ["O", 0.1076, 0.3499, 0.6673], ["O", 0.1216, 0.485, 0.4648], ["Sc", 0.54, 0.7177, 0.5898], ["O", 0.1352, 0.8463, 0.7641], ["O", 0.5906, 0.4761, 0.6961], ["O", 0.3901, 0.4831, 0.7695], ["Sc", 0.338, 0.7892, 0.6572], ["Sc", 0.7615, 0.421, 0.7285], ["O", 0.9961, 0.2565, 0.2859], ["Sc", 0.6261, 0.4439, 0.2944], ["Mg", 0.4354, 0.5946, 0.3018], ["O", 0.5765, 0.286, 0.7695], ["O", 0.6599, 0.0032, 0.7836], ["O", 0.886, 0.6056, 0.3912], ["Mg", 0.5653, 0.0839, 0.6087], ["O", 0.1436, 0.0358, 0.8811], ["O", 0.3244, 0.3721, 0.5564], ["O", 0.3629, 0.802, 0.4599], ["O", 0.429, 0.0061, 0.6818], ["O", 0.4874, 0.4891, 0.2454], ["O", 0.0922, 0.2923, 0.7739], ["O", 0.5193, 0.0062, 0.3864], ["O", 0.6154, 0.9288, 0.6042], ["O", 0.0613, 0.4862, 0.3469], ["O", 0.7574, 0.216, 0.7089], ["O", 0.6939, 0.1354, 0.2979], ["O", 0.1984, 0.0875, 0.5589], ["O", 0.4533, 0.0062, 0.5336], ["Sc", 0.2391, 0.01, 0.7055], ["Mg", 0.1233, 0.179, 0.8337], ["O", 0.8617, 0.9787, 0.3406], ["O", 0.8159, 0.4567, 0.2906], ["Sc", 0.0447, 0.9113, 0.5931], ["O", 0.3506, 0.4022, 0.4435], ["Sc", 0.5645, 0.975, 0.4655], ["Sc", 0.1725, 0.2208, 0.5031], ["Sc", 0.5113, 0.4734, 0.5072], ["Mg", 0.8749, 0.7394, 0.5016], ["Sc", 0.3508, 0.2566, 0.39], ["H", 0.2255, 0.5199, 0.2235], ["H", 0.5073, 0.541, 0.2102], ["H", 0.0758, 0.3453, 0.2746], ["H", 0.0794, 0.6857, 0.214], ["H", 0.2821, 0.3254, 0.9148], ["H", 0.8953, 0.14, 0.8976], ["H", 0.14, 0.0267, 0.9216], ["H", 0.9791, 0.8919, 0.8596]]}, "structure_after_r2scan": {"lattice_angstrom": [[10.97, 0.0, 0.0], [-5.485, 9.5, 0.0], [0.0, 0.0, 23.509]], "sites_fractional": [["W", 0.1508, 0.5971, 0.0663], ["S", 0.8177, 0.2642, 0.9991], ["S", 0.8173, 0.264, 0.1332], ["W", 0.3189, 0.9329, 0.0666], ["S", 0.9842, 0.5978, 0.9996], ["S", 0.9825, 0.5952, 0.1323], ["W", 0.1498, 0.0969, 0.0676], ["S", 0.8192, 0.7653, 0.999], ["S", 0.8161, 0.7637, 0.1331], ["W", 0.3163, 0.4316, 0.0657], ["S", 0.9853, 0.0978, 0.9999], ["S", 0.9831, 0.0976, 0.1338], ["W", 0.4861, 0.7669, 0.0642], ["S", 0.1499, 0.4313, 0.9991], ["S", 0.1502, 0.4303, 0.1332], ["W", 0.4856, 0.2647, 0.067], ["S", 0.1504, 0.9297, 0.0014], ["S", 0.151, 0.9307, 0.134], ["W", 0.6516, 0.5979, 0.065], ["S", 0.3175, 0.2627, 0.0011], ["S", 0.3177, 0.266, 0.1331], ["W", 0.8179, 0.9313, 0.0661], ["S", 0.4836, 0.5973, 0.9979], ["S", 0.4849, 0.6011, 0.1298], ["W", 0.6511, 0.098, 0.066], ["S", 0.3166, 0.7655, 0.999], ["S", 0.3208, 0.7662, 0.1317], ["W", 0.8167, 0.4301, 0.0659], ["S", 0.4844, 0.0988, 0.9994], ["S", 0.4858, 0.0984, 0.1338], ["W", 0.9836, 0.7638, 0.0669], ["S", 0.6503, 0.4297, 0.999], ["S", 0.6519, 0.4326, 0.133], ["W", 0.9843, 0.2644, 0.0662], ["S", 0.6534, 0.9334, 0.9983], ["S", 0.6509, 0.9312, 0.1325], ["O", 0.2622, 0.6391, 0.8063], ["O", 0.9052, 0.0548, 0.7525], ["Sc", 0.5638, 0.1162, 0.7525], ["O", 0.6893, 0.6067, 0.4549], ["Mg", 0.7591, 0.63, 0.6445], ["O", 0.9457, 0.8825, 0.431], ["O", 0.3614, 0.6205, 0.3773], ["O", 0.2415, 0.1389, 0.777], ["O", 0.6913, 0.7662, 0.6486], ["Sc", 0.7241, 0.4301, 0.4289], ["O", 0.4076, 0.5575, 0.6454], ["O", 0.8196, 0.3111, 0.4078], ["O", 0.8973, 0.928, 0.5411], ["Sc", 0.9037, 0.3093, 0.6382], ["Sc", 0.1452, 0.93, 0.4268], ["Sc", 0.3692, 0.5592, 0.8426], ["O", 0.2799, 0.1299, 0.4584], ["Sc", 0.549, 0.6399, 0.7164], ["O", 0.2995, 0.2333, 0.6797], ["O", 0.5201, 0.2493, 0.601], ["O", 0.141, 0.7369, 0.2464], ["O", 0.7778, 0.0884, 0.4819], ["Sc", 0.3996, 0.1563, 0.5309], ["O", 0.7306, 0.7913, 0.7527], ["O", 0.0688, 0.2095, 0.4178], ["O", 0.9106, 0.1291, 0.859], ["O", 0.9662, 0.798, 0.3031], ["O", 0.3578, 0.9453, 0.29], ["Sc", 0.1689, 0.9393, 0.2822], ["O", 0.4888, 0.2557, 0.2624], ["Mg", 0.326, 0.2814, 0.2528], ["Sc", 0.211, 0.4693, 0.601], ["O", 0.7651, 0.2318, 0.5712], ["Sc", 0.8654, 0.32, 0.3248], ["Sc", 0.4472, 0.3817, 0.6315], ["O", 0.9127, 0.706, 0.5869], ["O", 0.1511, 0.0974, 0.2497], ["Sc", 0.912, 0.3161, 0.4895], ["O", 0.2677, 0.3651, 0.8812], ["Mg", 0.3476, 0.787, 0.246], ["O", 0.9087, 0.8487, 0.8348], ["O", 0.6498, 0.864, 0.413], ["Sc", 0.0021, 0.632, 0.3217], ["O", 0.0224, 0.2496, 0.5433], ["O", 0.0485, 0.9688, 0.6772], ["O", 0.8579, 0.4729, 0.4972], ["Sc", 0.8332, 0.766, 0.3639], ["Sc", 0.0654, 0.1306, 0.3226], ["Mg", 0.3152, 0.6235, 0.4908], ["Sc", 0.5472, 0.6563, 0.4163], ["O", 0.1637, 0.7802, 0.3767], ["O", 0.8143, 0.4463, 0.6428], ["Mg", 0.2704, 0.8305, 0.537], ["Mg", 0.417, 0.3221, 0.7538], ["O", 0.4866, 0.7964, 0.7145], ["Sc", 0.6687, 0.9624, 0.3337], ["O", 0.567, 0.3289, 0.4919], ["Sc", 0.3561, 0.8065, 0.372], ["O", 0.0404, 0.4895, 0.5911], ["O", 0.0989, 0.7965, 0.4944], ["O", 0.6245, 0.6202, 0.34], ["Sc", 0.0197, 0.6357, 0.6356], ["O", 0.6226, 0.528, 0.5792], ["Mg", 0.2086, 0.4895, 0.7358], ["Mg", 0.0801, 0.6518, 0.7646], ["O", 0.9305, 0.4445, 0.7768], ["Sc", 0.8954, 0.2392, 0.7823], ["Mg", 0.2454, 0.9941, 0.8246], ["Mg", 0.9428, 0.8302, 0.7492], ["O", 0.2859, 0.584, 0.2464], ["Sc", 0.1809, 0.4261, 0.3891], ["Sc", 0.5142, 0.1304, 0.3174], ["O", 0.1953, 0.8463, 0.6187], ["O", 0.2092, 0.062, 0.3538], ["O", 0.9053, 0.6503, 0.7113], ["Sc", 0.8269, 0.0542, 0.5644], ["O", 0.8918, 0.1068, 0.6456], ["O", 0.543, 0.7533, 0.8473], ["Sc", 0.4502, 0.8353, 0.7972], ["O", 0.3271, 0.696, 0.5762], ["O", 0.5104, 0.671, 0.505], ["Mg", 0.8769, 0.0194, 0.4314], ["Sc", 0.717, 0.3964, 0.5652], ["O", 0.177, 0.6385, 0.6932], ["O", 0.5539, 0.3202, 0.3682], ["Sc", 0.7612, 0.9085, 0.8211], ["Sc", 0.0773, 0.1704, 0.701], ["O", 0.2667, 0.3338, 0.3278], ["Sc", 0.7331, 0.9478, 0.6957], ["O", 0.5058, 0.8096, 0.2955], ["O", 0.4179, 0.9927, 0.8123], ["Mg", 0.0375, 0.6189, 0.4497], ["O", 0.1091, 0.3578, 0.6679], ["O", 0.1223, 0.4921, 0.4627], ["Sc", 0.5419, 0.7246, 0.5901], ["O", 0.1439, 0.8576, 0.7634], ["O", 0.5942, 0.4846, 0.6956], ["O", 0.3957, 0.4927, 0.7691], ["Sc", 0.3437, 0.8003, 0.658], ["Sc", 0.7665, 0.4319, 0.729], ["O", 0.9905, 0.2487, 0.2829], ["Sc", 0.6241, 0.4452, 0.2953], ["Mg", 0.4383, 0.6019, 0.2993], ["O", 0.582, 0.2973, 0.7702], ["O", 0.6628, 0.0094, 0.7831], ["O", 0.888, 0.6105, 0.3923], ["Mg", 0.568, 0.0922, 0.6078], ["O", 0.1583, 0.054, 0.8825], ["O", 0.3252, 0.3838, 0.5551], ["O", 0.36, 0.8031, 0.4591], ["O", 0.4345, 0.0166, 0.6829], ["O", 0.4833, 0.4871, 0.2451], ["O", 0.0992, 0.3055, 0.775], ["O", 0.5227, 0.0086, 0.3866], ["O", 0.6158, 0.9364, 0.6039], ["O", 0.0669, 0.4898, 0.3393], ["O", 0.7637, 0.2278, 0.7104], ["O", 0.6935, 0.1396, 0.2978], ["O", 0.2029, 0.0983, 0.5612], ["O", 0.4556, 0.0131, 0.5323], ["Sc", 0.2439, 0.0199, 0.7037], ["Mg", 0.1314, 0.1925, 0.8338], ["O", 0.8631, 0.9827, 0.3421], ["O", 0.8143, 0.4611, 0.2904], ["Sc", 0.0475, 0.9195, 0.5936], ["O", 0.3625, 0.4222, 0.4403], ["Sc", 0.5638, 0.9709, 0.4655], ["Sc", 0.1701, 0.2244, 0.506], ["Sc", 0.5152, 0.4832, 0.507], ["Mg", 0.8732, 0.7485, 0.5028], ["Sc", 0.35, 0.2634, 0.3914], ["H", 0.1933, 0.5411, 0.2634], ["H", 0.5047, 0.535, 0.209], ["H", 0.0733, 0.3317, 0.2691], ["H", 0.0752, 0.6834, 0.2166], ["H", 0.3046, 0.3299, 0.9099], ["H", 0.9003, 0.1538, 0.8973], ["H", 0.1376, 0.0329, 0.922], ["H", 0.9893, 0.9069, 0.8588]]}, "definitions": "The barrier for holes is the channel's valence edge less the insulator's, and that for electrons is the insulator's conduction edge less the channel's. By our own rule, the glass's valence edge passes over one filled level for every 20 anions, which in oxides usually puts it 0.2 to 0.7 eV under the highest, and with nitrogen can put it further. Its conduction edge passes over up to as many empty levels that are spread over fewer than ten atoms.", "run_times": ["r²SCAN and HSE06 on the channel in our DFT code, 2 runs (3 to 12 atoms): 22 to 28 s each on 16 vCPUs (AMD EPYC, Intel Xeon).", "melt, quench and vibrations of the glass with PET-MAD, 6 runs (113 atoms): 2,331 to 2,720 s each on 4 vCPUs (AMD EPYC).", "r²SCAN relaxation of the glass in our DFT code, 6 runs (113 atoms): 90 to 636 s each on 16 vCPUs (AMD EPYC).", "levels of the glass in our DFT code, once with HSE06 and twice with dielectric-dependent PBE0, 6 runs (113 atoms): 336 to 521 s each on 16 vCPUs (AMD EPYC).", "melt and quench of the film with PET-MAD, 16 runs (139 atoms): 885 to 2,662 s each on 4 vCPUs (AMD EPYC, Intel Xeon).", "relaxation of the sheet on the film with PET-MAD and D3, 16 runs (175 atoms): 467 to 805 s each on 4 vCPUs (AMD EPYC).", "r²SCAN+rVV10 relaxation of the stack in our DFT code, 16 runs (175 atoms): 71 to 154 s each on 16 vCPUs (AMD EPYC, Intel Xeon)."]}